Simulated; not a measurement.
{"formula": "Zn2CrF6", "space_group": "P2_1/c", "property": "infrared spectrum", "method": {"name": "r²SCAN+U (U = 1 eV on Cr), from the harmonic vibrations at Γ and the Born charges, with those charges from Berry phases, and with the electronic permittivity in HSE06", "program": "dft", "known_error": "In our tests of r²SCAN on 200 measured infrared and Raman lines of 41 crystals, half of the frequencies were within 1.6% and nine in ten within 7%, soft ones worst, but no intensity was compared with a measurement; none of those tests was on a magnet."}, "notes": ["In our tests HSE06's electronic permittivity was 5% below the measured one in MnO, and 7 to 25% below PBEsol+U's in four oxides.", "By symmetry, the optical modes are 12Ag + 12Bg, seen in Raman spectra alone; and 14Au + 13Bu, seen in infrared spectra alone.", "Only a few kinds of bond are examined in naming a mode's motion, so it may also stretch others.", "The lines are at their harmonic, transverse frequencies. Stability away from Γ wasn't calculated. Intensities are areas, averaged over directions and for a mole of the formula as it's written. A relative one has the largest as 100, and is null where symmetry forbids the line. Brackets give the direction of the field that is absorbed. Only the main shares of the kinetic energy are given.", "The remaining notes are on the crystal's structure and ground state.", "In our tests on five chlorides and bromides, the gap in r²SCAN with a U was up to 1.5 eV too narrow. We have tested no fluoride, whose gap may be several eV too narrow.", "r²SCAN+U can choose the wrong magnetic order, or give one to a crystal that really has none."], "caution": "The crystal's structure or ground state is in some doubt; see the notes after the results.", "values": {"infrared_active_lines": 27, "strongest_line_cm-1": 368, "its_intensity_km_per_mol": 380, "total_intensity_km_per_mol": 1993, "highest_polar_longitudinal_frequency_cm-1": 558, "lines": [{"frequency_cm-1": 61, "symmetry": "Ag", "relative_intensity": null, "raman_active": true, "kinetic_energy": "Zn 64%, F 36%"}, {"frequency_cm-1": 99, "symmetry": "Bu (⊥ b)", "relative_intensity": 0, "raman_active": false, "kinetic_energy": "Cr 62%, F 21%, Zn 17%"}, {"frequency_cm-1": 100, "symmetry": "Bg", "relative_intensity": null, "raman_active": true, "kinetic_energy": "Zn 68%, F 32%"}, {"frequency_cm-1": 105, "symmetry": "Au (∥ b)", "relative_intensity": 2, "raman_active": false, "kinetic_energy": "Zn 36%, Cr 34%, F 30%"}, {"frequency_cm-1": 119, "symmetry": "Ag", "relative_intensity": null, "raman_active": true, "kinetic_energy": "F 71%, Zn 29%"}, {"frequency_cm-1": 125, "symmetry": "Au (∥ b)", "relative_intensity": 5, "raman_active": false, "kinetic_energy": "Zn 39%, Cr 33%, F 28%"}, {"frequency_cm-1": 129, "symmetry": "Au (∥ b)", "relative_intensity": 8, "raman_active": false, "kinetic_energy": "Zn 45%, F 41%"}, {"frequency_cm-1": 133, "symmetry": "Au (∥ b)", "relative_intensity": 1, "raman_active": false, "kinetic_energy": "F 67%, Zn 24%"}, {"frequency_cm-1": 142, "symmetry": "Bg", "relative_intensity": null, "raman_active": true, "kinetic_energy": "F 66%, Zn 34%"}, {"frequency_cm-1": 146, "symmetry": "Ag", "relative_intensity": null, "raman_active": true, "kinetic_energy": "F 99%"}, {"frequency_cm-1": 148, "symmetry": "Bu (⊥ b)", "relative_intensity": 7, "raman_active": false, "kinetic_energy": "F 57%, Zn 35%"}, {"frequency_cm-1": 156, "symmetry": "Bg", "relative_intensity": null, "raman_active": true, "kinetic_energy": "Zn 58%, F 42%"}, {"frequency_cm-1": 162, "symmetry": "Au (∥ b)", "relative_intensity": 2, "raman_active": false, "kinetic_energy": "F 82%"}, {"frequency_cm-1": 182, "symmetry": "Ag", "relative_intensity": null, "raman_active": true, "kinetic_energy": "Zn 86%"}, {"frequency_cm-1": 186, "symmetry": "Au (∥ b)", "relative_intensity": 5, "raman_active": false, "kinetic_energy": "Cr 52%, F 39%"}, {"frequency_cm-1": 190, "symmetry": "Bu (⊥ b)", "relative_intensity": 20, "raman_active": false, "kinetic_energy": "F 57%, Zn 32%"}, {"frequency_cm-1": 193, "symmetry": "Bg", "relative_intensity": null, "raman_active": true, "kinetic_energy": "F 67%, Zn 33%"}, {"frequency_cm-1": 200, "symmetry": "Bg", "relative_intensity": null, "raman_active": true, "kinetic_energy": "F 66%, Zn 34%", "motion": "stretches Zn–F"}, {"frequency_cm-1": 205, "symmetry": "Bu (⊥ b)", "relative_intensity": 6, "raman_active": false, "kinetic_energy": "F 53%, Cr 25%, Zn 22%"}, {"frequency_cm-1": 209, "symmetry": "Ag", "relative_intensity": null, "raman_active": true, "kinetic_energy": "Zn 65%, F 35%"}, {"frequency_cm-1": 210, "symmetry": "Au (∥ b)", "relative_intensity": 4, "raman_active": false, "kinetic_energy": "F 75%", "motion": "stretches Zn–F"}, {"frequency_cm-1": 215, "symmetry": "Bu (⊥ b)", "relative_intensity": 35, "raman_active": false, "kinetic_energy": "F 57%, Cr 32%"}, {"frequency_cm-1": 221, "symmetry": "Bu (⊥ b)", "relative_intensity": 32, "raman_active": false, "kinetic_energy": "F 67%, Zn 23%"}, {"frequency_cm-1": 223, "symmetry": "Bg", "relative_intensity": null, "raman_active": true, "kinetic_energy": "F 85%"}, {"frequency_cm-1": 226, "symmetry": "Ag", "relative_intensity": null, "raman_active": true, "kinetic_energy": "F 99%", "motion": "stretches Zn–F"}, {"frequency_cm-1": 235, "symmetry": "Au (∥ b)", "relative_intensity": 23, "raman_active": false, "kinetic_energy": "F 74%, Cr 20%"}, {"frequency_cm-1": 241, "symmetry": "Bu (⊥ b)", "relative_intensity": 34, "raman_active": false, "kinetic_energy": "F 66%, Cr 23%", "motion": "stretches Cr–F"}, {"frequency_cm-1": 253, "symmetry": "Bg", "relative_intensity": null, "raman_active": true, "kinetic_energy": "F 83%, Zn 17%"}, {"frequency_cm-1": 258, "symmetry": "Ag", "relative_intensity": null, "raman_active": true, "kinetic_energy": "F 82%, Zn 18%", "motion": "stretches Zn–F"}, {"frequency_cm-1": 268, "symmetry": "Bu (⊥ b)", "relative_intensity": 31, "raman_active": false, "kinetic_energy": "F 55%, Zn 40%", "motion": "stretches Zn–F"}, {"frequency_cm-1": 289, "symmetry": "Ag", "relative_intensity": null, "raman_active": true, "kinetic_energy": "F 84%, Zn 16%", "motion": "stretches Zn–F"}, {"frequency_cm-1": 292, "symmetry": "Au (∥ b)", "relative_intensity": 0, "raman_active": false, "kinetic_energy": "F 53%, Zn 45%", "motion": "stretches Zn–F"}, {"frequency_cm-1": 300, "symmetry": "Bg", "relative_intensity": null, "raman_active": true, "kinetic_energy": "F 98%", "motion": "stretches Zn–F"}, {"frequency_cm-1": 303, "symmetry": "Bu (⊥ b)", "relative_intensity": 11, "raman_active": false, "kinetic_energy": "F 92%", "motion": "stretches Zn–F"}, {"frequency_cm-1": 318, "symmetry": "Au (∥ b)", "relative_intensity": 3, "raman_active": false, "kinetic_energy": "F 80%", "motion": "stretches Zn–F and Cr–F"}, {"frequency_cm-1": 324, "symmetry": "Ag", "relative_intensity": null, "raman_active": true, "kinetic_energy": "F 96%", "motion": "stretches Cr–F"}, {"frequency_cm-1": 350, "symmetry": "Bg", "relative_intensity": null, "raman_active": true, "kinetic_energy": "F 81%, Zn 19%"}, {"frequency_cm-1": 359, "symmetry": "Ag", "relative_intensity": null, "raman_active": true, "kinetic_energy": "F 96%", "motion": "stretches Zn–F"}, {"frequency_cm-1": 368, "symmetry": "Bu (⊥ b)", "relative_intensity": 100, "raman_active": false, "kinetic_energy": "F 69%, Cr 22%", "motion": "stretches Zn–F"}, {"frequency_cm-1": 368, "symmetry": "Au (∥ b)", "relative_intensity": 33, "raman_active": false, "kinetic_energy": "F 90%", "motion": "stretches Zn–F"}, {"frequency_cm-1": 407, "symmetry": "Bg", "relative_intensity": null, "raman_active": true, "kinetic_energy": "F 92%", "motion": "stretches Zn–F"}, {"frequency_cm-1": 411, "symmetry": "Au (∥ b)", "relative_intensity": 45, "raman_active": false, "kinetic_energy": "F 78%, Zn 19%", "motion": "stretches Zn–F"}, {"frequency_cm-1": 415, "symmetry": "Ag", "relative_intensity": null, "raman_active": true, "kinetic_energy": "F 88%", "motion": "stretches Zn–F"}, {"frequency_cm-1": 439, "symmetry": "Bu (⊥ b)", "relative_intensity": 31, "raman_active": false, "kinetic_energy": "F 75%, Cr 21%", "motion": "stretches Cr–F and Zn–F"}, {"frequency_cm-1": 440, "symmetry": "Ag", "relative_intensity": null, "raman_active": true, "kinetic_energy": "F 99%", "motion": "stretches Cr–F"}, {"frequency_cm-1": 442, "symmetry": "Bg", "relative_intensity": null, "raman_active": true, "kinetic_energy": "F 98%", "motion": "stretches Cr–F and Zn–F"}, {"frequency_cm-1": 466, "symmetry": "Bu (⊥ b)", "relative_intensity": 53, "raman_active": false, "kinetic_energy": "F 64%, Cr 36%", "motion": "stretches Cr–F"}, {"frequency_cm-1": 471, "symmetry": "Au (∥ b)", "relative_intensity": 7, "raman_active": false, "kinetic_energy": "F 61%, Cr 38%", "motion": "stretches Cr–F"}, {"frequency_cm-1": 481, "symmetry": "Au (∥ b)", "relative_intensity": 6, "raman_active": false, "kinetic_energy": "F 64%, Cr 36%", "motion": "stretches Cr–F"}, {"frequency_cm-1": 494, "symmetry": "Bu (⊥ b)", "relative_intensity": 19, "raman_active": false, "kinetic_energy": "F 91%", "motion": "stretches Zn–F"}, {"frequency_cm-1": 513, "symmetry": "Bg", "relative_intensity": null, "raman_active": true, "kinetic_energy": "F 90%", "motion": "stretches Zn–F"}]}, "structure": {"cell": {"a": 5.359, "b": 4.705, "c": 10.171, "beta": 118.19}, "sites": [["Zn", "4e", 0.3223, 0.0329, 0.8145], ["Cr", "2a", 0, 0, 0], ["F", "4e", 0.0043, 0.2079, 0.1752], ["F", "4e", 0.3337, 0.1901, 0.0047], ["F", "4e", 0.3623, 0.7227, 0.1754]], "relaxed_in": "r²SCAN+U (U = 1 eV on Cr)", "starting_structure": "a calculated one from the Alexandria database"}, "ground_state": {"method": "r²SCAN+U", "program": "dft", "energy_above_hull_meV_per_atom": 80, "magnetic_order": "ferromagnetic", "kind_of_order_is_decided_in_this_method": false}, "notes_on_the_results": {"notes": ["The Born charges, as means over directions and each element's atoms, are 2.28 for Zn, 2.14 for Cr and −1.12 for F. A line's dipole needn't follow from the mean Born charges, since their principal values run from 1.69 to 2.50 for Cr and from −1.58 to −0.60 for F.", "The remaining notes are on the crystal's structure and ground state.", "The magnetic order is undecided, since the lowest states are too close to rank with confidence.", "The gap depends on the order: in r²SCAN+U and on the same k-points, another state, with opposed spins and no net moment, has a gap that is 0.06 eV wider."]}, "run_times": {"this_property": ["r²SCAN+U finite-difference Γ-point phonons with their ground state (18 atoms, 108 k-points, spin-polarised): 8.9 min on 16 vCPUs (Intel Xeon).", "r²SCAN+U single point with Berry-phase polarisation, 28 runs (18 atoms, 280 k-points, spin-polarised): 14 s to 2.2 min each on 16 vCPUs, summing to 40 min.", "HSE06 single point (18 atoms, 36 k-points, spin-polarised): 2.8 min on 16 vCPUs (AMD EPYC).", "HSE06 DFPT permittivity and Born charges with their ground state (18 atoms, 36 k-points, further k-points of its own for the field's response, spin-polarised): 11 min on 32 vCPUs (Intel Xeon).", "Together these used 20 vCPU-hours."]}}